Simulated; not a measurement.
{"formula": "Cu2TiSe3", "space_group": "C2/m", "property": "point defect", "of": {"defect": "As on Se's site", "site": ["Se", "4i", 0.2448, 0, 0.2107]}, "method": {"name": "r²SCAN supercell at one k-point, searched from several starting structures in PBEsol, corrected for its size, and set against HSE06's band edges", "program": "VASP 6.6.1, with our DFT code for the band edges and the permittivity, and pydefect 0.10.1 for the correction", "known_error": "Twenty-four acceptors' levels were 0.26 eV from measured ones on average, and mostly too deep; formation energies were 0.5 eV off for Schottky and Frenkel pairs, nearly all in halides, and a like calculation of neutral oxygen vacancies was 0.8 eV off."}, "notes": ["The remaining notes are on the crystal's structure and ground state.", "r²SCAN puts Cu's and Ag's filled d levels too high, so such a compound's gap is typically 0.6 to 1.1 eV too narrow, and can close."], "caution": "Some of these results are doubtful; see the notes after them.", "values": {"host_band_gap_eV": 0.84, "stable_charges": [0, -1], "transition_levels": [{"charges": "0/-1", "above_valence_band_eV": 0.05, "below_conduction_band_eV": 0.79, "kind": "probably a shallow acceptor"}], "formation_energy_with_fermi_level_at_valence_band_top_eV": {"0": 0.81, "-1": 0.86}, "formation_energy_with_fermi_level_in_mid_gap_eV": 0.44, "growth_for_these_energies": {"favours_the_defect": "most", "chemical_potentials_from_elements_at_0_K_eV": {"As": 0.0, "Se": -0.69}, "in_equilibrium_with": ["elemental As", "elemental Cu", "solid TiSe₂ from the Materials Project"]}, "unpaired_electrons": {"0": 1, "-1": 0}}, "structure": {"cell": {"a": 18.724, "b": 3.758, "c": 6.691, "beta": 95.09}, "sites": [["Cu", "4i", 0.0418, 0, 0.1635], ["Cu", "4i", 0.2898, 0, 0.5626], ["Ti", "4i", 0.3532, 0, 0.9427], ["Se", "4i", 0.0901, 0, 0.8431], ["Se", "4i", 0.2448, 0, 0.2107], ["Se", "4i", 0.4172, 0, 0.6409]], "relaxed_in": "r²SCAN", "starting_structure": "a calculated one, made by putting other elements into a structure from the Materials Project or the Crystallography Open Database and relaxing it with the learned potential PET-OMat"}, "ground_state": {"method": "r²SCAN", "program": "our DFT code", "energy_above_hull_meV_per_atom": 0, "magnetic_order": "none"}, "notes_on_the_results": {"notes": ["Charges from +1 to −1 were calculated, in a supercell of 48 atoms whose images lie 10.1 Å apart. There, at one mean-value k-point, away from Γ, VASP relaxed ten defect structures with PBEsol, and then, with r²SCAN, the best at each charge that the defect held. A relaxation stops, often at its first step in the second functional, once it is predicted to gain under 4 meV more in the first or 8 meV in the second, and that gain is counted. One that runs out of steps may have up to 50 meV left. The size correction (after Kumagai and Oba) uses a static permittivity of 12 to 31 by axis, from our DFT code's perturbation theory with r²SCAN. That functional gives this crystal a direct gap of only 0.47 eV, so the permittivity is a rough one, from a coarse k-mesh that avoids the points of high symmetry. Of three sites it is on the one that is lowest at a charge of −1, by 0.42 and 0.54 eV in PBEsol. Its other charges were started only there, and on another site its levels may differ.", "Aligned by the mean electrostatic potential, HSE06's valence-band top lies 0.35 eV below r²SCAN's, and its conduction-band bottom 0.16 eV above r²SCAN's, whose gap is 0.33 eV with the supercell's settings. Unless it is said below, a deep level stays put while those edges move, so its depth changes by that edge's shift.", "At a charge of 0 the hole has a wide orbital made of the band's own states, so that hole's energy is counted from the valence-band top, and moves with it from r²SCAN to HSE06.", "At a charge of −1, it has 3 Cu at 2.44 to 2.49 Å and 3 Ti at 2.68 to 2.76 Å, where Se had 3 Cu at 2.43 to 2.53 Å and 3 Ti at 2.76 to 2.83 Å. At a charge of 0, with one unpaired electron, it has 3 Cu at 2.45 to 2.48 Å and 3 Ti at 2.71 to 2.75 Å, where Se had 3 Cu at 2.43 to 2.53 Å and 3 Ti at 2.76 to 2.83 Å.", "With the Fermi level at the valence-band top, the formation energy is 0.85 eV at a charge of +1. By these runs that charge is never stable, and in a larger cell the defect may not keep it.", "The level (0/−1) is probably shallow, since nearly all of its depth is the correction for the cell's size. Only the nearest neighbours are listed, so longer bonds may be left out."]}, "run_times": {"this_property": ["Our DFT code, r²SCAN single point (12 atoms, 36 k-points): 9 s on 4 vCPUs (Intel Xeon).", "Our DFT code, HSE06 single point with band energies (12 atoms, 80 k-points, bands at 4 k-points): 4.3 min on 16 vCPUs (AMD EPYC).", "Our DFT code, HSE06 single point (12 atoms, 80 k-points): 3.1 min on 16 vCPUs (AMD EPYC).", "Our DFT code, r²SCAN single point with band energies (12 atoms, 135 k-points, bands at 4 k-points): 23 s on 4 vCPUs (Intel Xeon).", "Our DFT code, r²SCAN DFPT permittivity and Born charges with their ground state (12 atoms, 36 k-points): 3.6 min on 16 vCPUs (AMD EPYC).", "Our DFT code, r²SCAN DFPT Γ-point phonons with their ground state (12 atoms, 36 k-points): 16 min on 16 vCPUs (AMD EPYC).", "pydefect, finite-size charge corrections, 10 runs: 2 to 3 s each on 4 vCPUs (AMD EPYC), summing to 28 s.", "Its runs, timed or not, include those on the perfect crystal, and any on an element, but not those behind its hull of competing phases."]}}